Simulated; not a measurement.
{"material": "amorphous SiO₂/largely crystalline HfO₂ with an oxide layer of 75% Sr and 25% Mo", "family": "dipole layers between amorphous silica and largely crystalline hafnia", "design": {"dopant": "Sr", "codopant": "Mo", "share": 25}, "added_cations_1e14_per_cm2": {"Mo": 1.81, "Sr": 5.44}, "method": "Learned potentials made this structure. NEP89 quenched the two films, and PET-MAD relaxed them, and then, with every mass set to 25 u, melted the middle of the stack at 5000 K, held it at 3200 K for 4.5 ps, cooled it to 1400 K in 9 ps and then to 100 K, and relaxed it. r²SCAN at 500 eV (PAW, Γ point, dipole correction) then relaxed it for up to 12 steps, towards 0.12 eV/Å. Atoms tagged 0 stayed where the potentials put them, and those tagged 2 moved as one body. The undoped stacks' and crystalline oxides' values were calculated beforehand in the DFT code, with the same PAW files. A threshold shift is the vacuum step of a blank, which is the same stack with a layer of HfO₂, less this stack's.", "check_against_measurements": "This method missed its check: for six elements, differences between mean shifts were 0.32 V off, where 0.25 was allowed and predicting no change gives 0.44. That supports a large change's direction, and not its size. The other quantities are unchecked. No measured shift was compared for Mo. Measured with Sr alone, in other stacks: the most negative of five caps of unknown dose (Kirsch et al., Applied Physics Letters, 2008), whose shifts were 0.25 to 0.6 V in size (Sivasubramani et al., VLSI Symposium 2007).", "limits": "There is no silicon channel, gate metal or fixed charge, and the layer was put at the interface by hand. The potentials have no explicit long-range electrostatics. PET-MAD's energies favour large dipoles more than r²SCAN's do, so it probably exaggerates differences between layers. The slab's free faces can set its gap. The melt's height is fixed by an assumed volume for each oxide, which the added thickness mostly repeats.", "note": "This is one small glass. Its step scatters from glass to glass by 0.6 to 1.2 V, depending on the layer, so only the mean of many is a prediction. A state's shares are as the DFT code divides it among the atoms, and another division would give other shares.", "zero_of_the_shifts": "The blank only adds HfO₂ to HfO₂, which should shift nothing, yet its vacuum step lies 0.26 ± 0.05 V from that of the stack with no layer, for an unknown cause. So the zero of these shifts is unsure by about that much, and those from the blank were mostly more negative than the measured ones.", "threshold_shift_of_all_cells_V": {"mean": -0.851, "standard_error": 0.081, "cells": 127, "mean_from_the_stack_with_no_layer": -0.588}, "r2SCAN": {"vacuum_step_hafnia_less_silica_eV": -0.956, "slab_gap_eV": 2.843, "highest_filled_state_shares": {"O": 0.94, "Si": 0.05, "Hf": 0.0, "Sr": 0.01, "Mo": 0.0}, "lowest_empty_state_shares": {"O": 0.38, "Si": 0.0, "Hf": 0.02, "Sr": 0.02, "Mo": 0.58}, "threshold_shift_V": -0.569, "largest_force_left_eV_per_angstrom": 0.114, "dopants": {"Mo": {"effective_coordination_number": 3.95, "oxygen_bond_angstrom": 1.789, "share_of_its_oxygens_on_Si": 0.0, "share_of_its_oxygens_on_Hf": 0.62}, "Sr": {"effective_coordination_number": 5.45, "oxygen_bond_angstrom": 2.564, "share_of_its_oxygens_on_Si": 0.57, "share_of_its_oxygens_on_Hf": 0.39}}, "Si_O_Si_bridges": 42, "oxygens_on_one_Si": 12, "O_O_bonds": 0}, "structure_from_the_learned_potentials": {"cell_angstrom": [10.5, 10.5, 29.0], "elements": "O Si Si O O O Si O O O O Si O Si Si O Si Si O O O Si Si O O O O O O O O O Si O O O Si Si O O O Si O O O O Si O Si O Si O O O O Si O O Si Si O O Si Si O O Si O Si O O O Hf O O Hf O O Hf O O O Hf Hf Hf O O Hf O O Hf O O Hf O O O Hf O O O O O O Hf Hf O O O O O O O O O O O Hf Hf O O O O O O Hf Hf O O Hf O O Hf Hf Hf O O O O Hf O Hf Hf Hf O Sr O Mo O O Sr Mo O Sr Sr O O Sr O O O O O Sr", "tags": "11011110011110101111101110110111100101000000001100000110011111001001000012212211222112212211122211111112211121121222122111212212221122222111122111111111111111111111", "positions_angstrom": [[1.499, 2.627, 9.523], [1.67, 8.033, 9.214], [0.545, 3.571, 8.657], [0.526, 2.397, 12.155], [10.151, 4.339, 9.79], [9.943, 3.315, 14.222], [4.63, 4.071, 13.0], [4.433, 6.752, 5.07], [5.133, 9.379, 5.566], [8.575, 9.379, 10.328], [4.848, 5.488, 9.327], [1.172, 8.335, 11.501], [9.762, 0.686, 13.862], [8.955, 9.348, 6.706], [5.752, 10.077, 13.382], [5.259, 4.156, 5.126], [10.273, 9.568, 13.849], [7.144, 9.058, 11.047], [9.049, 8.724, 14.461], [4.896, 1.26, 10.08], [8.838, 5.085, 11.88], [8.358, 6.497, 7.96], [4.038, 1.273, 11.472], [3.361, 5.004, 12.843], [4.952, 3.424, 14.484], [4.256, 7.725, 7.507], [8.751, 6.471, 9.504], [1.807, 7.263, 12.461], [6.817, 6.023, 7.883], [2.454, 1.019, 11.18], [0.229, 9.382, 12.292], [6.845, 7.594, 11.526], [5.97, 0.396, 9.247], [9.848, 2.943, 7.682], [9.446, 10.3, 7.92], [4.44, 0.094, 12.521], [4.066, 5.213, 5.504], [1.036, 1.671, 10.774], [5.896, 3.523, 7.536], [5.955, 1.586, 5.61], [10.474, 4.151, 5.393], [6.244, 3.152, 5.99], [1.408, 8.662, 7.743], [2.59, 8.597, 5.502], [10.284, 9.016, 5.781], [8.441, 7.936, 7.28], [8.73, 5.048, 10.287], [10.228, 0.894, 10.175], [6.064, 0.06, 6.224], [7.864, 3.404, 5.803], [1.165, 8.214, 6.21], [2.559, 4.74, 5.056], [1.379, 4.453, 7.559], [7.523, 0.997, 9.31], [1.04, 9.354, 14.836], [1.242, 4.994, 6.008], [0.971, 6.608, 6.039], [2.525, 6.642, 9.101], [0.28, 2.001, 13.778], [8.962, 0.17, 9.433], [6.002, 9.426, 9.921], [7.315, 4.29, 9.715], [9.262, 3.897, 6.468], [3.867, 6.323, 8.297], [2.384, 8.914, 10.427], [5.434, 0.229, 7.724], [4.122, 8.143, 5.909], [0.382, 7.729, 10.161], [6.134, 4.733, 8.597], [9.126, 5.378, 7.11], [7.634, 10.082, 6.067], [3.843, 5.244, 7.103], [1.95, 9.952, 19.845], [5.434, 7.56, 22.127], [5.433, 10.283, 21.934], [7.363, 2.251, 18.675], [8.934, 7.559, 22.126], [7.186, 5.073, 23.889], [2.085, 5.026, 19.812], [5.442, 1.489, 18.56], [8.936, 10.282, 21.934], [0.183, 2.632, 23.939], [8.934, 3.78, 23.515], [8.799, 5.096, 19.691], [1.906, 0.269, 16.053], [3.683, 5.074, 23.889], [8.932, 2.309, 22.126], [4.256, 8.18, 17.602], [3.683, 7.882, 23.941], [7.184, 2.632, 23.944], [8.979, 9.932, 19.9], [1.632, 3.278, 18.806], [7.129, 2.236, 16.66], [8.935, 9.029, 23.517], [0.185, 7.881, 23.94], [0.185, 10.324, 23.891], [0.189, 5.83, 20.148], [0.116, 1.884, 18.376], [3.912, 3.861, 19.759], [5.005, 6.391, 18.154], [3.76, 8.977, 19.464], [7.257, 9.036, 19.783], [2.543, 8.984, 16.958], [0.183, 5.074, 23.889], [1.935, 3.779, 23.515], [5.393, 5.347, 19.771], [5.971, 4.906, 12.666], [7.192, 1.033, 20.339], [7.184, 10.322, 23.891], [4.386, 3.764, 17.14], [10.44, 5.863, 15.268], [8.936, 5.033, 21.931], [3.601, 0.952, 20.286], [1.935, 10.282, 21.934], [5.435, 5.034, 21.933], [5.435, 2.308, 22.128], [0.221, 8.947, 19.338], [5.435, 3.78, 23.516], [7.184, 6.444, 22.415], [10.043, 3.221, 16.846], [3.612, 1.355, 16.572], [1.652, 1.616, 14.496], [1.935, 2.308, 22.126], [1.96, 0.772, 18.336], [3.684, 2.632, 23.942], [3.684, 1.193, 22.417], [3.51, 2.203, 18.632], [7.185, 7.881, 23.943], [1.933, 5.033, 21.932], [1.934, 9.029, 23.516], [6.864, 4.109, 19.106], [9.208, 3.161, 19.329], [0.183, 6.444, 22.414], [5.435, 9.03, 23.517], [0.183, 1.193, 22.416], [1.934, 7.56, 22.124], [3.684, 10.323, 23.892], [2.254, 5.937, 17.878], [0.208, 0.898, 20.273], [5.59, 10.177, 19.663], [3.574, 6.289, 20.37], [7.183, 1.194, 22.417], [3.684, 6.444, 22.415], [5.301, 2.124, 15.855], [9.103, 5.614, 17.638], [7.512, 6.832, 13.602], [7.867, 4.708, 15.177], [3.407, 5.237, 16.594], [7.227, 6.24, 20.33], [2.326, 4.591, 15.456], [1.012, 5.062, 12.979], [9.39, 4.674, 16.053], [5.572, 8.586, 13.898], [7.708, 3.233, 12.915], [4.33, 7.14, 12.113], [4.429, 2.712, 12.079], [4.057, 6.676, 15.811], [8.208, 0.127, 15.931], [0.117, 0.654, 16.707], [8.77, 0.693, 18.344], [6.064, 0.696, 14.573], [5.659, 9.478, 17.684], [7.003, 10.179, 12.286], [0.5, 7.711, 16.874]]}, "structure_after_r2SCAN": {"cell_angstrom": [10.5, 10.5, 29.0], "elements": "O Si Si O O O Si O O O O Si O Si Si O Si Si O O O Si Si O O O O O O O O O Si O O O Si Si O O O Si O O O O Si O Si O Si O O O O Si O O Si Si O O Si Si O O Si O Si O O O Hf O O Hf O O Hf O O O Hf Hf Hf O O Hf O O Hf O O Hf O O O Hf O O O O O O Hf Hf O O O O O O O O O O O Hf Hf O O O O O O Hf Hf O O Hf O O Hf Hf Hf O O O O Hf O Hf Hf Hf O Sr O Mo O O Sr Mo O Sr Sr O O Sr O O O O O Sr", "tags": "11011110011110101111101110110111100101000000001100000110011111001001000012212211222112212211122211111112211121121222122111212212221122222111122111111111111111111111", "positions_angstrom": [[1.458, 2.581, 9.51], [1.651, 7.995, 9.19], [0.545, 3.571, 8.657], [0.421, 2.307, 12.113], [10.146, 4.322, 9.806], [9.72, 3.114, 14.134], [4.458, 3.891, 12.939], [4.433, 6.752, 5.07], [5.133, 9.379, 5.566], [8.534, 9.273, 10.288], [4.846, 5.485, 9.326], [1.104, 8.198, 11.45], [9.605, 0.501, 13.72], [8.955, 9.348, 6.706], [5.61, 9.864, 13.282], [5.259, 4.156, 5.126], [10.125, 9.392, 13.729], [7.096, 8.896, 10.979], [8.908, 8.535, 14.341], [4.826, 1.103, 10.046], [8.75, 5.001, 11.873], [8.358, 6.497, 7.96], [3.976, 1.105, 11.428], [3.14, 4.708, 12.647], [4.73, 3.308, 14.452], [4.256, 7.725, 7.507], [8.728, 6.435, 9.507], [1.725, 7.108, 12.395], [6.817, 6.023, 7.883], [2.385, 0.959, 11.162], [0.105, 9.216, 12.189], [6.8, 7.426, 11.438], [5.951, 0.29, 9.244], [9.848, 2.943, 7.682], [9.446, 10.3, 7.92], [4.307, -0.148, 12.406], [4.066, 5.213, 5.504], [0.981, 1.613, 10.743], [5.896, 3.523, 7.536], [5.955, 1.586, 5.61], [10.474, 4.151, 5.393], [6.244, 3.152, 5.99], [1.408, 8.662, 7.743], [2.59, 8.597, 5.502], [10.284, 9.016, 5.781], [8.441, 7.936, 7.28], [8.702, 5.009, 10.277], [10.189, 0.811, 10.166], [6.064, 0.06, 6.224], [7.864, 3.404, 5.803], [1.165, 8.214, 6.21], [2.559, 4.74, 5.056], [1.379, 4.453, 7.559], [7.487, 0.922, 9.354], [0.902, 9.132, 14.685], [1.242, 4.994, 6.008], [0.971, 6.608, 6.039], [2.523, 6.617, 9.09], [0.108, 1.829, 13.696], [8.926, 0.09, 9.437], [5.991, 9.288, 9.827], [7.296, 4.254, 9.707], [9.262, 3.897, 6.468], [3.867, 6.323, 8.297], [2.319, 8.854, 10.434], [5.434, 0.229, 7.724], [4.122, 8.143, 5.909], [0.351, 7.621, 10.081], [6.134, 4.733, 8.597], [9.126, 5.378, 7.11], [7.634, 10.082, 6.067], [3.843, 5.244, 7.103], [1.706, 9.626, 19.637], [5.172, 7.196, 21.936], [5.171, 9.919, 21.742], [7.123, 1.945, 18.53], [8.672, 7.195, 21.934], [6.924, 4.709, 23.697], [1.819, 4.706, 19.632], [5.206, 1.184, 18.383], [8.674, 9.919, 21.743], [-0.079, 2.269, 23.747], [8.672, 3.416, 23.324], [8.537, 4.784, 19.511], [1.702, 0.014, 15.94], [3.421, 4.71, 23.697], [8.67, 1.945, 21.934], [3.986, 7.858, 17.434], [3.421, 7.518, 23.749], [6.921, 2.268, 23.752], [8.721, 9.616, 19.704], [1.381, 2.97, 18.631], [6.913, 2.003, 16.523], [8.673, 8.666, 23.326], [-0.078, 7.518, 23.749], [-0.077, 9.96, 23.7], [-0.07, 5.517, 19.978], [-0.134, 1.591, 18.214], [3.652, 3.536, 19.616], [4.745, 6.052, 17.944], [3.524, 8.646, 19.307], [7.012, 8.709, 19.574], [2.266, 8.695, 16.869], [-0.079, 4.71, 23.697], [1.672, 3.416, 23.324], [5.132, 5.025, 19.578], [5.753, 4.815, 12.642], [6.949, 0.686, 20.156], [6.922, 9.958, 23.7], [4.122, 3.474, 17.026], [10.184, 5.629, 15.125], [8.674, 4.669, 21.74], [3.342, 0.61, 20.1], [1.673, 9.918, 21.742], [5.172, 4.67, 21.741], [5.172, 1.945, 21.937], [-0.034, 8.636, 19.122], [5.172, 3.416, 23.324], [6.921, 6.081, 22.224], [9.777, 2.94, 16.71], [3.419, 1.054, 16.423], [1.46, 1.425, 14.432], [1.672, 1.944, 21.934], [1.714, 0.482, 18.157], [3.422, 2.269, 23.75], [3.422, 0.829, 22.225], [3.266, 1.9, 18.48], [6.922, 7.517, 23.751], [1.671, 4.669, 21.741], [1.672, 8.665, 23.325], [6.611, 3.797, 18.933], [8.958, 2.852, 19.182], [-0.079, 6.08, 22.223], [5.173, 8.666, 23.326], [-0.08, 0.83, 22.224], [1.671, 7.196, 21.933], [3.422, 9.96, 23.7], [1.998, 5.628, 17.696], [-0.044, 0.559, 20.087], [5.341, 9.846, 19.464], [3.312, 5.963, 20.171], [6.921, 0.83, 22.226], [3.421, 6.081, 22.223], [5.081, 1.916, 15.751], [8.86, 5.319, 17.478], [7.378, 6.661, 13.554], [7.621, 4.459, 15.034], [3.164, 4.955, 16.422], [6.958, 5.917, 20.141], [2.083, 4.301, 15.288], [0.799, 4.921, 12.89], [9.158, 4.39, 15.881], [5.436, 8.372, 13.801], [7.49, 3.126, 12.783], [4.214, 6.884, 12.029], [4.507, 2.486, 12.072], [3.758, 6.427, 15.635], [8.012, -0.066, 15.744], [-0.118, 0.392, 16.531], [8.521, 0.39, 18.156], [5.859, 0.504, 14.453], [5.388, 9.149, 17.503], [6.89, 9.991, 12.228], [0.22, 7.456, 16.706]]}, "run_times": ["melt and quench of 2 cells with the learned potential PET-MAD, 64 runs (164 atoms): 2,013 to 4,847 s each on 4 vCPUs (AMD EPYC, Intel Xeon).", "r²SCAN relaxation, 128 runs (164 atoms): 104 to 1,006 s each on 16 vCPUs (AMD EPYC, Intel Xeon).", "HSE06 single point, 4 runs (164 atoms): 482 to 941 s each on 16 vCPUs (AMD EPYC, Intel Xeon)."]}